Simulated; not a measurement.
{"formula": "Co2Ti3P6TeO24", "space_group": "R3", "property": "effective masses", "method": {"name": "r²SCAN+U without spin–orbit coupling or phonons, as the bare bands' conductivity masses, averaged over each edge's carriers at 300 K", "program": "The DFT code and BoltzTraP2 26.3.1"}, "notes": ["A carrier's mass is the harmonic mean over directions.", "The distance to the next band is the least at one k-point, among the states within 0.1 eV of the edge.", "A density-of-states mass is that of one band with both spins which would hold as many carriers.", "The moments are held in their order, which a real crystal may have lost at 300 K. Another order, even of nearly the same energy, can halve or double a heavy mass.", "Values are capped at 50 mₑ. A heavier mass is only rough, and the interpolation's noise can make it far too light.", "These masses can depend strongly on the U, and with the same U two codes differed by a quarter in one of our tests. Real carriers in such a crystal may hop as small polarons, which are left out.", "Coordinates of k are in the reciprocal axes of the conventional cell.", "The remaining notes are on the crystal's structure and ground state.", "In our tests on oxides, the gap in r²SCAN with a U missed measured ones by 0.5 eV on average, and was about as often too wide as too narrow.", "r²SCAN+U can choose the wrong magnetic order, or give one to a crystal that really has none."], "caution": "Some of these results are doubtful; see the notes after them.", "structure": {"cell": {"a": 8.736, "c": 20.266}, "sites": [["Co", "3a", 0, 0, -0.004], ["Co", "3a", 0, 0, 0.4961], ["Ti", "3a", 0, 0, 0.1301], ["Ti", "3a", 0, 0, 0.3445], ["Ti", "3a", 0, 0, 0.6374], ["P", "9b", -0.0004, 0.704, 0.2381], ["P", "9b", 0.0292, 0.3546, 0.4102], ["Te", "3a", 0, 0, 0.8413], ["O", "9b", -0.0034, 0.1636, 0.4108], ["O", "9b", 0.0006, 0.8105, 0.2982], ["O", "9b", 0.0221, 0.8391, 0.9139], ["O", "9b", 0.098, 0.4204, 0.4797], ["O", "9b", 0.131, 0.6678, 0.8421], ["O", "9b", 0.1563, 0.4665, 0.3565], ["O", "9b", 0.1624, 0.4822, 0.7309], ["O", "9b", 0.1592, 0.6752, 0.2368]], "relaxed_in": "r²SCAN+U (U = 2.3 eV on Co and 1.4 eV on Ti)", "starting_structure": "a calculated one from the Alexandria database"}, "values": {"electron_mass_mₑ": "over 50", "electron_masses_by_direction_mₑ": {"in the ab plane": "over 50", "along c": 47}, "electron_density_of_states_mass_mₑ": 12, "effective_density_of_conduction_states_at_300_K_per_cm3": 1.1e+21, "conduction_bottom_at": "zone-boundary point k = (0, 0, 1.5)", "distance_to_the_next_conduction_band_of_its_spin_eV": 0.19, "distance_to_the_conduction_bottom_of_the_other_spin_eV": 0.18, "hole_mass_mₑ": "over 50", "hole_masses_by_direction_mₑ": {"in the ab plane": "over 50", "along c": "over 50"}, "hole_density_of_states_mass_mₑ": 18, "effective_density_of_valence_states_at_300_K_per_cm3": 1.9e+21, "valence_top_at": "zone-boundary point k = (0, 0, 1.5)", "distance_to_the_next_valence_band_of_its_spin_eV": 0.3, "distance_to_the_valence_top_of_the_other_spin_eV": 1.76}, "ground_state": {"method": "r²SCAN+U", "program": "dft", "energy_above_hull_meV_per_atom": 92, "magnetic_order": "ferrimagnetic", "kind_of_order_is_decided_in_this_method": false}, "notes_on_the_results": {"notes": ["Electrons, whose edge lies at the zone-boundary point k = (0, 0, 1.5): 230 mₑ in the ab plane and 47.4 along c, with a harmonic mean of 100. Their density-of-states mass, that of one band with both spins which would hold as many carriers as all their valleys do, is 12.4 mₑ. At the edge's own wavevector, the next band of its spin lies 0.27 eV higher. Among the states within 0.1 eV of the edge, that vertical distance falls to about 0.19 eV. The other spin's edge lies about 0.18 eV higher.", "Holes, whose edge lies at the zone-boundary point k = (0, 0, 1.5): 1000 mₑ in the ab plane and 490 along c, with a harmonic mean of 760. Their density-of-states mass, that of one band with both spins which would hold as many carriers as all their valleys do, is 17.6 mₑ. At the edge's own wavevector, the next band of its spin lies 0.31 eV lower. Among the states within 0.1 eV of the edge, that vertical distance falls to about 0.30 eV. The other spin's edge lies about 1.76 eV lower.", "The gap of these bands, 0.90 eV, is well under HSE06's, 1.72, but HSE06 can overstate the gaps of such compounds, so either may be the nearer.", "The remaining notes are on the crystal's structure and ground state.", "The magnetic order is undecided, since the lowest states are too close to rank with confidence."], "on_the_method": {"known_error": "We have no test on magnets or on bands as narrow as its electrons' and holes', whose masses depend strongly on the functional and the U, and whose real carriers often hop as small polarons."}}, "run_times": {"this_property": ["r²SCAN+U single point with band energies, 4 runs (36 atoms, 98 k-points, spin-polarised): from 44 s (bands at 23 k-points) to 5.8 min (bands at 320 k-points) on 16 vCPUs (AMD EPYC), summing to 13 min.", "BoltzTraP2, band interpolation and Boltzmann transport (36 atoms, 10 bands, 23 irreducible k-points): 5 s on 4 vCPUs (AMD EPYC).", "Together these used 3.4 vCPU-hours."]}}